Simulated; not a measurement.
{"formula": "GeSb2Te4", "space_group": "R3m", "property": "piezoelectric response", "method": {"name": "r²SCAN+rVV10, from the Berry phases and stresses of strained cells, the Born charges and the vibrations at Γ, at 0 K, with the response to a field in r²SCAN", "program": "dft", "known_error": "In our tests of r²SCAN on three crystals like wurtzite, d₃₃ was 2 to 20% from the measured one, and a soft crystal's coefficients, or those whose electrons' and atoms' parts largely cancel, can be much further off."}, "notes": ["The coefficients are the independent ones of one domain, in Voigt's notation, with x along a and y in the plane of a and b. e is for a held strain, and d for a free crystal.", "The values leave out spin–orbit coupling.", "The remaining notes are on the crystal's structure and ground state.", "Without spin–orbit coupling, a narrow gap in r²SCAN+rVV10 of a compound of Sb, Te, Hg or Tl can be too wide as well as too narrow.", "With spin–orbit coupling a gap in r²SCAN+rVV10 is usually too narrow, so it needn't be nearer the real one than the gap without."], "caution": "Some of these results are doubtful; see the notes after them.", "structure": {"cell": {"a": 4.243, "c": 41.948}, "sites": [["Ge", "3a", 0, 0, 0], ["Sb", "3a", 0, 0, 0.1452], ["Sb", "3a", 0, 0, 0.5739], ["Te", "3a", 0, 0, 0.2821], ["Te", "3a", 0, 0, 0.4379], ["Te", "3a", 0, 0, 0.7], ["Te", "3a", 0, 0, 0.8603]], "relaxed_in": "r²SCAN+rVV10", "starting_structure": "a calculated one from the Materials Project"}, "values": {"largest_longitudinal_e_C_per_m2": null, "largest_longitudinal_d_pC_per_N": null, "largest_shear_d_pC_per_N": null, "size_of_hydrostatic_d_pC_per_N": null, "largest_longitudinal_g_mV_m_per_N": null, "largest_thickness_coupling_k2_percent": null, "largest_shear_thickness_coupling_k2_percent": null, "largest_clamped_film_e31f_C_per_m2": null, "largest_harvesting_figure_GPa": null, "e_C_per_m2": null, "d_pC_per_N": null}, "ground_state": {"method": "r²SCAN+rVV10", "program": "dft", "energy_above_hull_meV_per_atom": 15, "magnetic_order": "none"}, "notes_on_the_results": {"notes": ["The numbers that follow are only as calculated, and are too unsure to count as results. In r²SCAN+rVV10 the least direct gap is only 0.26 eV, under our limit of 0.3 eV, below which the response to a field may not be converged.", "Piezoelectric stress coefficients, with x along a and y in the plane of a and b: e₁₅ = 1.04, e₂₂ = 0.39, e₃₁ = −0.11 and e₃₃ = 1.09 C/m². Strain coefficients, for a free crystal, as calculated but too unsure to count: d₁₅ = 63.4, d₂₂ = 19.8, d₃₁ = −9.5 and d₃₃ = 42.3 pC/N.", "Elastic constants, with the atoms free and no field: C₁₁ = 81.2, C₁₂ = 20.9, C₁₃ = 20.4, C₃₃ = 34.9, C₄₄ = 24.3 and C₁₄ = 12.6 GPa.", "The longitudinal e is largest in size along (x, y, z) = (0.00, 0.69, 0.72), at +1.22 C/m². Of that, +0.01 comes from the electrons with the atoms held, and +1.21 from the atoms' shifts, to which the vibration at 34 cm⁻¹ (50% Te, 25% Ge and 25% Sb, by kinetic energy) gives +0.91.", "A plate's most nearly longitudinal thickness vibration has a coupling k² of up to 8.9%, with the plate's normal along c. Along it, the static permittivity with the cell held is 39.2, and the stiffness against stretching is 35 GPa. A shear thickness vibration's k² is up to 4.9%, with the normal along a. Its motion is along (x, y, z) = (0.00, −0.63, 0.78), with an e of 1.05 C/m² in size and a stiffness at zero field of 14.2 GPa. The static permittivity along that normal is 171.", "In a film that its substrate holds in the plane, the transverse coefficient e₃₁,f, which is the charge on its faces for a stretch in the plane, is up to 1.35 C/m² in size, with the film's normal along (x, y, z) = (0.00, 0.96, 0.29). With that normal, e₃₁,f is −1.35 C/m² for a stretch along (x, y, z) = (1.00, 0.00, 0.00), against −0.29 for one across that. Of the −1.35, −0.65 comes from the electrons with the atoms held, and −0.70 from the atoms' shifts. The harvesting figure e₃₁,f²/ε is up to 1.7 GPa, with the normal along (x, y, z) = (0.00, 0.32, 0.95), where e₃₁,f is 0.93 C/m² in size and the film's relative permittivity is 56.4.", "In size, the largest longitudinal d is 42.3 pC/N, along c. The largest voltage coefficient g of a plate with electrodes on its faces, which is d over the free crystal's permittivity, both along its normal, is 107 mV m/N, along c. The largest shear coefficient of any cut is 74.7 pC/N in size, with the field along a, and the shear in a plane that contains the field. The hydrostatic coefficient, which is the polarisation that an equal pressure on all sides gives, is 23.3 pC/N in size. For a field along the polar axis, in whichever sense gives the larger result, the least of the three principal strain coefficients is −9.5 pC/N.", "The remaining notes are on the crystal's structure and ground state.", "Another structure of this formula, one from Alexandria in space group R-3m, lies 7 meV per atom below the crystal."]}, "run_times": {"this_property": ["r²SCAN+rVV10 finite-difference Γ-point phonons with their ground state (7 atoms, 196 k-points): 55 s on 16 vCPUs (AMD EPYC).", "r²SCAN DFPT permittivity and Born charges with their ground state (7 atoms, 196 k-points, 1,323-point k-mesh for the density and further k-points of its own for the field's response): 4.5 min on 16 vCPUs (AMD EPYC).", "r²SCAN+rVV10 single point with Berry-phase polarisation, 5 runs (7 atoms, 11×11×11 k-mesh): 98 s to 3.4 min each on 16 vCPUs (AMD EPYC), summing to 14 min.", "Together these used 5.1 vCPU-hours."]}}